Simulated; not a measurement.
{"formula": "HgNiF6", "space_group": "R-3", "property": "band gap under pressure", "method": {"name": "r²SCAN+U (U = 2.4 eV on Ni), from cells of slightly less and more volume with the shape and atoms relaxed, at 0 K", "program": "dft", "known_error": "In our tests of r²SCAN on nine mostly stiff crystals without moments, the gap's dE/d ln V was on average 1.0 eV from the measured one and its dE/dP 7 meV per GPa, though a soft crystal's error per GPa can be many times that."}, "notes": ["The slopes leave out spin–orbit coupling, which can change them.", "The remaining notes are on the crystal's structure and ground state.", "In a compound of low-spin Fe, Co or Ni without moments, the gap in r²SCAN+U can be too wide as well as too narrow."], "caution": "Some of these results are doubtful; see the notes after them.", "values": {"gap_slope_with_pressure_meV_per_GPa": 24.8, "gap_slope_with_log_volume_eV": -0.92, "least_direct_gap_slope_with_log_volume_eV": -0.92, "hydrostatic_bulk_modulus_GPa": 37.1}, "structure": {"cell": {"a": 4.999, "c": 13.951}, "sites": [["Hg", "3a", 0, 0, 0], ["Ni", "3b", 0, 0, 0.5], ["F", "18f", 0.0302, 0.3042, 0.4262]], "relaxed_in": "r²SCAN+U (U = 2.4 eV on Ni)", "starting_structure": "a calculated one, made by putting other elements into a structure from the Materials Project or the Crystallography Open Database and relaxing it with the learned potential PET-OMat"}, "ground_state": {"method": "r²SCAN+U", "program": "dft", "energy_above_hull_meV_per_atom": 0, "band_gap_eV": 1.94, "band_gap_with_spin_orbit_eV": 1.87, "magnetic_order": "none"}, "notes_on_the_results": {"notes": ["With 2% less and more volume (steps of 0.02 in ln V), and the shape and atoms relaxed, the pressure changes by +0.81 and −0.67 GPa, which is a bulk modulus of 37.1 GPa. Each 1% of volume changes a by 0.43% and c by 0.14%.", "The r²SCAN+U gap changes by +16 meV when squeezed and by −20 meV when stretched, so dE/d ln V is −0.92 eV and dE/dP is 24.8 meV per GPa.", "The gap stays direct, so the least direct gap has nearly the same slope.", "A slope of under 1 eV in the volume is within the method's error, so even its sign is unsure."]}, "run_times": {"this_property": ["r²SCAN+U relaxation in a fixed cell, 7 runs (8 atoms, 432 k-points): from 7 s (1 step) to 12 s (3 steps) on 16 vCPUs (Intel Xeon), summing to 65 s.", "r²SCAN+U single point with band energies, 3 runs (8 atoms, 432 k-points, bands at 40 k-points): 11 s each on 4 vCPUs (Intel Xeon), summing to 33 s.", "Together these used 20 vCPU-minutes."]}}